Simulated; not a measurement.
{"formula": "BiCuZrS4", "space_group": "Imma", "property": "lattice thermal conductivity", "of": {"temperature_K": 300}, "method": {"name": "the phonons' Boltzmann equation with three-phonon, four-phonon and isotope scattering, and wave-like tunnelling between branches, on forces from r²SCAN", "program": "The DFT code, phono3py 4.13 and FourPhonon 1.3, with our own scripts for the force constants", "known_error": "In our test of r²SCAN near 300 K on 7 crystals with such strongly damped phonons, it was typically a factor of 1.4 from the measured value, and mostly too low."}, "notes": ["The crystal is taken as perfectly ordered, and any mixing of its elements on one kind of site, as in a solid solution, would usually lower the conductivity, and greatly if their masses differ widely.", "The conductivity is a mean over directions, for the perfect lattice as it is at 0 K, whether or not that survives to this temperature.", "The force constants were fitted to the forces in 100 randomly displaced supercells, with Born charges found by perturbation theory with r²SCAN.", "The strongest bonds set the cubic forces' share, which says little of a loosely held atom.", "The carriers' medians are weighted by the heat that each mode carries, and that of the free path needn't be the product of the other two. These medians follow whichever modes still carry the heat, so more scattering can raise them.", "Branches are counted from the lowest at each wavevector.", "The phonons' mesh has 490 wavevectors, and a listed mode's share of the heat is that of all its equivalent wavevectors together. The modes nearest Γ also stand for the longer waves that the mesh misses, so their shares, and those of the lowest frequencies, depend on the mesh.", "Tunnelling between branches is in the conductivity, and is left out of the shares of the heat and of the medians.", "Wavevectors q are in the reciprocal axes of the conventional cell.", "The vibrations are calculated without spin–orbit coupling, which can shift them with such heavy atoms.", "The remaining notes are on the crystal's structure and ground state.", "r²SCAN puts Cu's and Ag's filled d levels too high, so such a compound's gap is typically 0.6 to 1.1 eV too narrow, and can close."], "caution": "Some of these results are doubtful; see the notes after them.", "structure": {"cell": {"a": 7.525, "b": 7.606, "c": 10.916}, "sites": [["Bi", "4a", 0, 0, 0], ["Cu", "4e", 0, 0.25, 0.6227], ["Zr", "4c", 0.25, 0.25, 0.25], ["S", "8h", 0, 0.0115, 0.2551], ["S", "8i", 0.2327, 0.25, 0.4845]], "relaxed_in": "r²SCAN", "starting_structure": "a calculated one from the Alexandria database"}, "values": {"conductivity_W_per_m_K": 2.3, "conductivity_by_axis_W_per_m_K": {"a": 2.5, "b": 2.1, "c": 2.4}, "isotopically_pure_conductivity_W_per_m_K": 2.3, "conductivity_in_100_nm_grains_W_per_m_K": 1.4, "conductivity_by_axis_within_one_100_nm_grain_W_per_m_K": {"a": 1.5, "b": 1.3, "c": 1.4}, "frequency_below_which_heat_is_carried_in_100_nm_grains_cm-1": {"50%": 40, "90%": 160}, "percent_of_heat_by_the_lowest_three_branches_in_100_nm_grains": 71, "lattice_thermal_diffusivity_mm2_per_s": 1.3, "isochoric_heat_capacity_MJ_per_m3_K": 1.72, "heat_carriers": {"median_free_path_nm": 73, "median_speed_km_per_s": 2.1, "median_lifetime_ps": 30, "percent_of_heat_capacity_that_carries_half_the_heat": 0.32}, "frequency_below_which_heat_is_carried_cm-1": {"50%": 29, "90%": 86}, "percent_of_heat_by_frequency_cm-1": {"0 to 20": 30, "20 to 40": 41, "40 to 60": 17, "60 to 80": 2, "80 to 100": 2, "100 to 120": 2, "120 to 140": 1, "140 to 160": 1, "160 to 180": 2, "over 180": 4}, "percent_of_heat_by_branch": {"1": 32, "2": 39, "3": 12, "4": 2, "5": 3, "6": 0, "7 to 42": 11}, "modes_that_carry_the_most_heat": [{"branch": 2, "at": "q = (0, 0, 1/5)", "equivalent_wavevectors": 2, "frequency_cm-1": 16, "speed_km_per_s": 2.5, "lifetime_ps": 180, "percent_of_heat": 5.4}, {"branch": 2, "at": "q = (1/7, 0, 0)", "equivalent_wavevectors": 2, "frequency_cm-1": 17, "speed_km_per_s": 2.6, "lifetime_ps": 150, "percent_of_heat": 4.8}, {"branch": 1, "at": "q = (0, 1/7, 0)", "equivalent_wavevectors": 2, "frequency_cm-1": 13, "speed_km_per_s": 2.1, "lifetime_ps": 210, "percent_of_heat": 4.4}, {"branch": 1, "at": "q = (1/7, 0, 0)", "equivalent_wavevectors": 2, "frequency_cm-1": 14, "speed_km_per_s": 2.1, "lifetime_ps": 170, "percent_of_heat": 3.7}, {"branch": 2, "at": "q = (0, 1/7, 1/5)", "equivalent_wavevectors": 4, "frequency_cm-1": 20, "speed_km_per_s": 2.1, "lifetime_ps": 89, "percent_of_heat": 3.3}, {"branch": 2, "at": "q = (1/7, 0, 1/5)", "equivalent_wavevectors": 4, "frequency_cm-1": 23, "speed_km_per_s": 2.3, "lifetime_ps": 76, "percent_of_heat": 3.2}, {"branch": 1, "at": "q = (0, 0, 1/5)", "equivalent_wavevectors": 2, "frequency_cm-1": 16, "speed_km_per_s": 2.4, "lifetime_ps": 110, "percent_of_heat": 2.9}, {"branch": 2, "at": "q = (0, 1/7, 0)", "equivalent_wavevectors": 2, "frequency_cm-1": 16, "speed_km_per_s": 2.5, "lifetime_ps": 91, "percent_of_heat": 2.8}], "heat_capacity_weighted_anharmonic_linewidth_percent_of_frequency": 4.7, "cubic_forces_at_classical_thermal_displacements_percent_of_harmonic": 19, "four_phonon_percent_of_heat_carrying_phonons_scattering": 11, "tunnelling_percent_of_conductivity": 10}, "ground_state": {"method": "r²SCAN", "program": "dft", "energy_above_hull_meV_per_atom": 17, "magnetic_order": "none"}, "notes_on_the_results": {"notes": ["The conductivity would be 12% higher without four-phonon scattering, and unchanged in the relaxation-time approximation.", "Our own correction for the longest sound waves, which phono3py's mesh samples poorly, gives 18% of the conductivity.", "The grains' walls are taken to scatter every phonon. The conductivity in grains includes 0.24 W/(m K) of tunnelling, which was calculated again with the walls' scattering added to the modes' widths. The values by axis within one grain include tunnelling.", "Tunnelling isn't calculated again for the mean values without four-phonon scattering and with one isotope of each element, but is held at 0.24 W/(m K).", "By the fitted force constants, the lowest optical mode at Γ is 41 cm⁻¹, moving the atoms mostly along a, with 86% of its kinetic energy on Bi; and the lowest mode of the waves that double the cell, at q = (1/2, 0, 1/2), is 35 cm⁻¹, moving the atoms mostly along b, with 86% of its kinetic energy on Bi and 11% on S. Under 40 cm⁻¹ the fit can be off by tens of cm⁻¹, and can hide a weak instability. A mode can be low because its atoms are heavy, so these shares needn't show which atom is held most loosely.", "At 300 K its phonons are strongly damped. Heat then also shifts their frequencies, which is left out, and can change the value by a third or more.", "A separate calculation of its harmonic spectrum, by frozen waves, found no imaginary mode at its own wavevectors."]}, "run_times": {"this_property": ["Drawing of randomly displaced supercells: 2 s on 4 vCPUs (AMD EPYC).", "r²SCAN single point, 104 runs: from 9 s (42 atoms, 9 k-points) to 34 s (70 atoms, 12 k-points) on 16 vCPUs (AMD EPYC), summing to 32 min.", "r²SCAN DFPT permittivity and Born charges with their ground state (14 atoms, 5×5×5 k-mesh, further k-points of its own for the field's response): 58 s on 16 vCPUs (AMD EPYC).", "phono3py and FourPhonon, phonon Boltzmann transport with three-phonon scattering and randomly sampled four-phonon processes, after a fit of force constants to given forces (14 atoms, 490 three-phonon q-points): 5.0 min on 16 vCPUs (AMD EPYC).", "Together these used 10 vCPU-hours."]}}